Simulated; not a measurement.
{"formula": "RbHg2UI6", "space_group": "R-3", "property": "orbital make-up of the electronic states", "method": {"name": "r²SCAN+U (U = 1 eV on uranium), with Löwdin's projections of the states", "program": "dft", "known_error": "We haven't tested it with a U on an f shell, and without a U another choice of orbitals often changes a share by 10 to 60% of itself, and typically moves a centre by 0.1 eV, or by 0.3 for an early metal's d and 0.7 for a metal's p."}, "notes": ["The DFT code projects the states on free atoms' orbitals, made orthogonal by Löwdin's method, and our own script averages over energy, so counts and shares are approximate.", "A shell's centre is the mean energy of the middle 80% of its filled states, over all its element's atoms, and its marks are the means around their 10% and 90% points. Its count includes its share of the bonds, so a formally empty shell has one too.", "Energies are from the valence-band top, and states are counted down to −12 eV, or −17 for Rb 4p, Hg 5d, U 6d and I 5p. A shell may have gaps between its marks, so its centre is a mean and needn't be a level. Weight in a distant band can pull a mark far out, and the centre too.", "The U lowers the filled states of the shell that it acts on and raises the empty ones, so these figures depend on its size.", "In reality the 5f states of U are much changed by spin–orbit coupling and by correlation, which are left out, so their figures are only a rough guide.", "The shares of the highest filled and the lowest empty state are means over any states that are degenerate with them. Those within 0.3 eV can differ, since a flatter band nearby can outweigh that state.", "The d shell of U is wide enough to take in part of the neighbours' states, so its weight in the filled states can be too high.", "These states are calculated without spin–orbit coupling, which would split Hg 5d, I 5p and Rb 4p.", "The remaining notes are on the crystal's structure and ground state.", "The ground state's moments on uranium are the spins alone, without the orbital moments that spin–orbit coupling brings. The real moments on uranium, and their order, may be quite different, or they may vanish.", "In our tests on UO₂, CeO₂ and CeF₃, the gap in r²SCAN+U was about 1 to 3 eV too narrow (against the measured gaps in Chen and Kaltsoyannis, J. Phys. Chem. C 126, 11426, 2022; Lukens et al., Chemical Science, 2023; and Itoh et al., Journal of Luminescence, 2009).", "r²SCAN+U can choose the wrong magnetic order, or give one to a crystal that really has none."], "caution": "Some of these results are doubtful; see the notes after them.", "structure": {"cell": {"a": 9.607, "c": 17.904}, "sites": [["Rb", "3a", 0, 0, 0], ["Hg", "6c", 0, 0, 0.2134], ["U", "3b", 0, 0, 0.5], ["I", "18f", 0.0282, 0.2634, 0.5938]], "relaxed_in": "r²SCAN+U (U = 1 eV on uranium)", "starting_structure": "a calculated one from the Alexandria database"}, "values": {"filled_shells": {"Rb 4p": {"electrons_per_atom": 6.0, "centre_eV": -10.3, "lower_mark_eV": -10.4, "upper_mark_eV": -10.3}, "Hg 5d": {"electrons_per_atom": 10.0, "centre_eV": -4.06, "lower_mark_eV": -4.1, "upper_mark_eV": -4.0}, "U 6d": {"electrons_per_atom": 2.7, "centre_eV": null, "lower_mark_eV": null, "upper_mark_eV": -1.2}, "U 5f": {"electrons_per_atom": 2.8, "centre_eV": -1.02, "lower_mark_eV": -1.5, "upper_mark_eV": -0.4}, "I 5p": {"electrons_per_atom": 5.2, "centre_eV": -1.34, "lower_mark_eV": -2.5, "upper_mark_eV": -0.3}}, "shares_within_0.3_eV_of_the_valence_band_top_percent": {"I 5p": 51, "U 5f": 5, "U 6d": 2, "the rest": 42}, "shares_within_0.3_eV_of_the_conduction_band_bottom_percent": {"U 5f": 65, "I 5p": 32, "the rest": 3}, "shares_of_the_highest_filled_state_percent": {"I 5p": 37, "U 5f": 7, "the rest": 56}, "shares_of_the_lowest_empty_state_percent": {"U 5f": 69, "I 5p": 26, "the rest": 5}}, "ground_state": {"method": "r²SCAN+U", "program": "dft", "energy_above_hull_meV_per_atom": 178, "magnetic_order": "antiferromagnetic"}, "notes_on_the_results": {"notes": ["Part of U 6d lies far down, among the s bands, which pull its lower mark down to −11.6 eV, and can pull its centre too, which comes out at −3.24 eV, so neither is given as a value.", "The highest energy at which Rb 4p holds most of the states is −10.25 eV, and the next band begins 6.10 eV above that.", "The rest of the states lies in shells that aren't named, such as most elements' outer s, or in no orbital, as between the atoms. At the valence-band top it is so large that the named shells are a poor description. Most metals' empty p shells aren't projected on, so their neighbours' counts and shares take in part of that weight.", "The remaining notes are on the crystal's structure and ground state.", "The electrons with a U may settle in several states, and this is the lowest that a search found in this cell."]}, "run_times": {"this_property": ["r²SCAN+U single point with density of states (20 atoms, 36 k-points, 210-point k-mesh for the density of states, spin-polarised): 5.0 min on 16 vCPUs (Intel Xeon)."]}}